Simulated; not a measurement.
{"formula": "BaSr2RuO5", "space_group": "Immm", "property": "electric field gradients and quadrupole couplings", "method": {"name": "r²SCAN", "program": "dft", "known_error": "In our tests on 74 crystals, none a known magnet or with a U, 83 quadrupole couplings lay typically 10% from the measured ones, but small ones can be far off, and in four salts with nearly degenerate d orbitals Fe's Mössbauer splittings were mostly 1.6 to 3 times too large."}, "notes": ["The gradients are for atoms at rest. Vzz is the tensor's principal value of largest size. A coupling is the size of eQVzz/h, for the isotope's tabulated quadrupole moment Q (Stone, IAEA, INDC(NDS)-0833, 2021). A site's number counts its element's sites in the structure's order.", "The gradients are those of the magnetic state, whose order, uneven filling of the orbitals or slight distortion can give a site a gradient or an asymmetry that the structure's symmetry forbids. Where it makes a site's atoms differ, the largest is given. An NQR line leaves out the hyperfine field of that order, which would split it.", "The remaining notes are on the crystal's structure and ground state.", "Without a U, r²SCAN can turn an insulating oxide or halide with moments into a metal.", "r²SCAN can give a metal moments that are too large, or that the real one lacks, and can choose the wrong order."], "caution": "Some of these results are doubtful; see the notes after them.", "structure": {"cell": {"a": 3.916, "b": 5.961, "c": 11.73}, "sites": [["Ba", "2a", 0, 0, 0], ["Sr", "4j", 0.5, 0, 0.2885], ["Ru", "2c", 0.5, 0.5, 0], ["O", "2d", 0.5, 0, 0.5], ["O", "8l", 0, 0.2353, 0.3739]], "relaxed_in": "r²SCAN", "starting_structure": "a calculated one from the Alexandria database"}, "values": {"sites": {"Ba": {"Vzz_1e21_V_per_m2": 14.8, "asymmetry": 0.04, "isotope": "137Ba", "quadrupole_coupling_size_MHz": 84.5, "highest_NQR_line_MHz": 42.3}, "Sr": {"Vzz_1e21_V_per_m2": -6.32, "asymmetry": 0.38, "isotope": "87Sr", "quadrupole_coupling_size_MHz": 46.6, "highest_NQR_line_MHz": 7.67}, "Ru": {"Vzz_1e21_V_per_m2": -9.89, "asymmetry": 0.39, "isotope": "101Ru", "quadrupole_coupling_size_MHz": 110, "highest_NQR_line_MHz": 32.1}, "O1": {"Vzz_1e21_V_per_m2": 9.41, "asymmetry": 0.21, "Vzz_axis": "along a (towards a neighbouring Ru)", "isotope": "17O", "quadrupole_coupling_size_MHz": 5.82, "highest_NQR_line_MHz": 1.73}, "O2": {"Vzz_1e21_V_per_m2": 5.96, "asymmetry": 0.22, "Vzz_axis": "towards a neighbouring Ru", "isotope": "17O", "quadrupole_coupling_size_MHz": 3.69, "highest_NQR_line_MHz": 1.1}}}, "ground_state": {"method": "r²SCAN", "program": "dft", "energy_above_hull_meV_per_atom": 0, "magnetic_order": "antiferromagnetic"}, "notes_on_the_results": {"notes": ["By Löwdin's projections, O1's p orbital along the axis of Vzz holds 1.50 electrons, and the two across it 1.71 each on average; O2's p orbital along the axis of Vzz holds 1.55 electrons, and the two across it 1.70 each on average. These counts move charge from anions to cations, so they compare only between sites with like neighbours, and to about 0.03 electron. In our tests such counts followed large changes of a gradient, but not always those of about 10%.", "At Ba, Sr and Ru, a coarser mesh of k-points may change the gradient by up to a quarter, or by 0.04 × 10²¹ V/m² where it is small.", "The remaining notes are on the crystal's structure and ground state.", "The ground state leaves out spin–orbit coupling, which is strong on Ru, and can change or remove the moments, and with them the order and any gap."]}, "run_times": {"this_property": ["r²SCAN single point with electric field gradients, 2 runs (18 atoms, spin-polarised): 60 s (400 k-points) and 2.2 min (800 k-points) on 16 vCPUs (AMD EPYC).", "r²SCAN single point (18 atoms, 400 k-points, spin-polarised): 96 s on 16 vCPUs (AMD EPYC).", "Together these used 76 vCPU-minutes."]}}